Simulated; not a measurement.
{"formula": "V2CrGa", "space_group": "P4_2/mmc", "property": "magnetic ground state among collinear orders", "method": {"name": "r²SCAN", "program": "dft", "known_error": "On metals of V to Ni other than oxides and halides in our tests, it told rightly whether a magnet has a net moment or is an antiferromagnet in 82 of 96, made strong magnets' net moments 14% too large on average, and gave moments to 13 of 22 that have no magnetic order. Its competing phases and elements may have used any of our builds. Put on one zero, their energies agreed within 0.13 meV per atom in nine of ten, but about one magnetic run in fifty ended in another state."}, "notes": ["The moments are spins alone, and a site's is that within a sphere whose radius is about 0.4 of its atom's shortest bond.", "r²SCAN puts the magnetic metals Cr, Fe and Co too low in energy beside many of their compounds, so one that has been made can seem unstable, most of all where that element is among its competing phases.", "Plain r²SCAN's moments in the antiferromagnetic metals that we tested were about right where the measured ones are large, but 1 to 2 μB too high where those are about 2 μB or less. Plain r²SCAN also gives moments, small or large, to many metals that have no magnetic order."], "caution": "Some of these results are doubtful; see the notes after them.", "values": {"magnetic_order": "antiferromagnetic", "kind_of_order_is_decided_in_this_method": true, "net_moment_μB_per_formula_unit": 0.0, "site_moments_μB": {"V": [1.19, -1.19], "Cr": [2.66, -2.66]}, "list_of_orders": [{"order": "spins opposed in none of the V–V pairs at 2.33 Å, all of the Cr–Cr pairs at 2.42 Å, half of the Cr–V pairs at 2.95 Å and all of the Cr–Cr pairs at 4.80 Å (0.8 μB on V)", "energy_meV_per_magnetic_atom": -119}, {"order": "the ground state's order (spins opposed in all of the V–V pairs at 2.33 Å, all of the Cr–Cr pairs at 2.42 Å, half of the Cr–V pairs at 2.95 Å and none of the Cr–Cr pairs at 4.80 Å)", "energy_meV_per_magnetic_atom": -117}, {"order": "spins opposed in all of the Cr–Cr pairs at 2.42 Å and all at 4.80 Å (no moment on V)", "energy_meV_per_magnetic_atom": -100}, {"order": "parallel spins on Cr with V opposed (0.3 μB on V and 1.6 μB on Cr)", "energy_meV_per_magnetic_atom": 0}]}, "structure": {"cell": {"a": 4.795, "c": 4.835}, "sites": [["V", "4j", 0.2433, 0, 0], ["Cr", "2f", 0.5, 0.5, 0.25], ["Ga", "2c", 0, 0.5, 0]], "relaxed_in": "r²SCAN", "starting_structure": "a calculated one from the Open Quantum Materials Database"}, "ground_state": {"method": "r²SCAN", "program": "dft", "energy_above_hull_meV_per_atom": 42}, "notes_on_the_results": {"notes": ["By their coarse meshes of k-points, the list's energies can be several meV off.", "Spins are opposed in all of the V–V pairs at 2.33 Å and in all of the Cr–Cr pairs at 2.42 Å. The spins form alternating (111) layers, 1.4 Å apart.", "This is the lowest state found from 38 collinear starts. The list's distances and energies, per V or Cr atom, are from rougher runs with fewer k-points, on one structure close to the final one. With the two compared states relaxed and with the full k-points, this state lies 84 meV per V or Cr atom below parallel spins. The order that is lowest in the list ends 7.2 meV per V or Cr atom above this one. The list leaves out further states, from −88 up.", "In its magnetic order, a distortion strains the crystal by up to 0.4% and shifts atoms by up to 0.06 Å, which is averaged out in the structure that is given."]}}